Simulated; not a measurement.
{"formula": "NaAgRuBr6", "space_group": "P-31c", "property": "electric field gradients and quadrupole couplings", "method": {"name": "r²SCAN+rVV10", "program": "dft", "known_error": "In our tests on 74 crystals, none a known magnet or with a U, 83 quadrupole couplings lay typically 10% from the measured ones, but small ones can be far off, and in four salts with nearly degenerate d orbitals Fe's Mössbauer splittings were mostly 1.6 to 3 times too large."}, "notes": ["The gradients are for atoms at rest. Vzz is the tensor's principal value of largest size. A coupling is the size of eQVzz/h, for the isotope's tabulated quadrupole moment Q (Stone, IAEA, INDC(NDS)-0833, 2021).", "The remaining notes are on the crystal's structure and ground state.", "Without a U, the gap in r²SCAN+rVV10 of a compound with moments on an open d shell can be several times too narrow.", "r²SCAN+rVV10 can choose the wrong magnetic order, or give one to a crystal that really has none."], "caution": "The crystal's structure or ground state is in some doubt; see the notes after the results.", "values": {"sites": {"Na": {"Vzz_1e21_V_per_m2": 0.23, "asymmetry": 0.27, "isotope": "23Na", "quadrupole_coupling_size_MHz": 0.576, "highest_NQR_line_MHz": 0.292}, "Ag": {"Vzz_1e21_V_per_m2": -1.49, "asymmetry": 0.46}, "Ru": {"Vzz_1e21_V_per_m2": 18.0, "asymmetry": 0.08, "isotope": "101Ru", "quadrupole_coupling_size_MHz": 200, "highest_NQR_line_MHz": 59.8}, "Br": {"Vzz_1e21_V_per_m2": 38.6, "asymmetry": 0.43, "Vzz_axis": "towards a neighbouring Ru", "isotope": "79Br", "quadrupole_coupling_size_MHz": 288, "highest_NQR_line_MHz": 148}}}, "structure": {"cell": {"a": 6.848, "c": 11.809}, "sites": [["Na", "2c", "1/3", "2/3", 0.25], ["Ag", "2b", 0, 0, 0], ["Ru", "2d", "2/3", "1/3", 0.25], ["Br", "12i", 0.0385, 0.3687, 0.6261]], "relaxed_in": "r²SCAN+rVV10", "starting_structure": "a calculated one from the Alexandria database"}, "ground_state": {"method": "r²SCAN+rVV10", "program": "dft", "energy_above_hull_meV_per_atom": 31, "magnetic_order": "antiferromagnetic"}, "notes_on_the_results": {"notes": ["By Löwdin's projections, Br's p orbital along the axis of Vzz holds 1.58 electrons, and the two across it 1.90 each on average. These counts move charge from anions to cations, so they compare only between sites with like neighbours, and to about 0.03 electron. In our tests such counts followed large changes of a gradient, but not always those of about 10%.", "The gradients are those of the magnetic state, whose order, uneven filling of the orbitals or slight distortion can give a site a gradient or an asymmetry that the structure's symmetry forbids. Where it makes a site's atoms differ, the largest is given. Vzz runs from −1.49 to −1.42 at Ag. An NQR line leaves out the hyperfine field of that order, which would split it.", "The remaining notes are on the crystal's structure and ground state.", "A distortion to a lower symmetry shifts atoms by up to 0.02 Å, which is averaged out in the structure that is given.", "The ground state leaves out spin–orbit coupling, which is strong on Ru, and can change or remove the moments, and with them the order and any gap."]}, "run_times": {"this_property": ["r²SCAN+rVV10 single point with electric field gradients (36 atoms, 48 k-points, spin-polarised): 2.6 min on 16 vCPUs (Intel Xeon).", "r²SCAN+rVV10 single point (36 atoms, 48 k-points, spin-polarised): 2.5 min on 16 vCPUs (Intel Xeon).", "Together these used 81 vCPU-minutes."]}}